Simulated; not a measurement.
{"formula": "Ba2BiBr", "space_group": "R-3m", "property": "refractive index and optical absorption", "method": {"name": "r²SCAN with spin–orbit coupling, by independent particles, with the shift that would give HSE06's gap without the coupling, and without excitons, local fields or phonons", "program": "dft", "known_error": "In our tests it missed 15 measured gaps of compounds of Tl, Pb or Bi by 0.4 eV on average, mostly too low, and eight refractive indices were 4% too high."}, "notes": ["Each transition is smeared by 0.1 eV, which limits how well an onset is placed.", "The remaining notes are on the crystal's structure and ground state.", "Without spin–orbit coupling, the gap in r²SCAN+rVV10 of a compound of Pb, Bi or Po can be far wider than the real one, as it is in PbTe and Bi₂Te₃.", "With spin–orbit coupling a gap in r²SCAN+rVV10 is usually too narrow, so it needn't be nearer the real one than the gap without."], "structure": {"cell": {"a": 5.061, "c": 22.89}, "sites": [["Ba", "6c", 0, 0, 0.2531], ["Bi", "3a", 0, 0, 0], ["Br", "3b", 0, 0, 0.5]], "relaxed_in": "r²SCAN+rVV10", "starting_structure": "a calculated one, made by putting other elements into a structure from the Materials Project or the Crystallography Open Database and relaxing it with the learned potential PET-OMat"}, "values": {"refractive_index_at_long_wavelengths": 2.69, "electronic_permittivity": 7.25, "refractive_index_at_589_nm": 2.71, "refractive_index_at_589_nm_by_polarisation": {"across c": 2.46, "along c": 3.15}, "birefringence_at_long_wavelengths": 0.014, "birefringence_at_589_nm": 0.685, "abbe_number": null, "onset_of_direct_absorption_at_1_per_μm_eV": 1.14, "onset_above_band_gap_eV": 0.29, "onset_of_direct_absorption_at_10_per_μm_eV": 1.7, "direct_absorption_at_589_nm_per_μm": 19, "efficiency_of_an_ideal_solar_cell_0.5_μm_thick_by_direct_absorption_percent": 21.9}, "ground_state": {"method": "r²SCAN+rVV10", "program": "dft", "energy_above_hull_meV_per_atom": 50, "magnetic_order": "none"}, "notes_on_the_results": {"notes": ["Every transition is moved up by 0.30 eV, which without the coupling would make the least direct gap 1.45 eV, as in HSE06. The coupling narrows r²SCAN's least direct gap by 0.31 eV, to 0.84 eV, which the shift makes 1.14 eV. It narrows r²SCAN's band gap by 0.44 eV, and the same change turns the 1.30 eV in HSE06 into 0.85 eV.", "All polarisations reach 1 per μm together, at 1.14 eV.", "Up to 8 eV, the mean ε₂, smoothed by 0.1 eV, has peaks of 5.1 at 2.0 eV and 6.8 at 4.8 eV.", "Light of 589 nm lies above the direct gap, so the index there is the real part of a complex one, which we haven't tested and which can change fast with the wavelength. The mean index doesn't rise from 656 nm to 486, where it is 3.04 and 2.54, so it has no Abbe number.", "Sunlight (AM1.5G) offers 52.3 mA/cm² above the band gap of 0.85 eV, of which a film 500 nm thick on a mirror, with no reflection at its front, absorbs 42.3 by direct transitions. With only the radiative loss of a perfect absorber with that gap, a film's efficiency would be 21.9%.", "Without the coupling, by the same functional and shift, absorption would reach 1 per μm at 1.45 eV, which is 0.15 eV above its band gap of 1.30 eV; the spread between polarisations would be 0.19 eV; at 589 nm the absorption would be 15 per μm and the index 3.02; a film's efficiency would be 27.9%."]}, "run_times": {"this_property": ["r²SCAN single point, 2 runs (4 atoms): 5 s (64 k-points) and 8 s (256 k-points) on 4 vCPUs (Intel Xeon).", "r²SCAN single point with band energies, 2 runs (4 atoms, 64 k-points): 6 s (bands at 8 k-points) and 8 s (bands at 50 k-points) on 4 vCPUs (Intel Xeon).", "HSE06 single point with band energies (4 atoms, 108 k-points, bands at 2 k-points): 15 s on 16 vCPUs (Intel Xeon).", "r²SCAN+SOC single point with band energies (4 atoms, 64 k-points, with a search for the band edges over many further k-points): 7 s on 16 vCPUs (Intel Xeon).", "r²SCAN+SOC single point with independent-particle optics (4 atoms, 196 k-points, 12,544-point k-mesh for the optics, 120 bands): 4.4 min on 16 vCPUs (Intel Xeon).", "r²SCAN single point with independent-particle optics (4 atoms, 196 k-points, 12,544-point k-mesh for the optics, 60 bands): 47 s on 16 vCPUs (Intel Xeon).", "r²SCAN single point with independent-particle optics (4 atoms, 108 k-points, 60 bands, k·p interpolation between the k-points): 20 s on 4 vCPUs (Intel Xeon).", "Together these used 92 vCPU-minutes."]}}